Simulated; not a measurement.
{"formula": "Ba2YCrO6", "space_group": "Fm-3m", "property": "band gap", "method": {"name": "HSE06, without phonons or spin–orbit coupling", "program": "dft", "known_error": "In our tests on 44 magnetic insulators of 3d metals, HSE06 missed the measured gap, mostly an edge of absorption, by 0.7 eV on average, and was usually too wide."}, "notes": ["HSE06 can hold up moments and open a false gap in a compound that is really a metal, as many with one d electron or a mixed valence are.", "The remaining notes are on the crystal's structure and ground state.", "r²SCAN+U can choose the wrong magnetic order, or give one to a crystal that really has none."], "values": {"band_gap_eV": 1.85, "gap_type": "direct", "valence_top_at": "Γ", "conduction_bottom_at": "Γ", "least_direct_gap_eV": 1.85, "sizes_of_the_largest_moments_within_atomic_spheres_μB": {"Cr": 0.94}}, "structure": {"cell": {"a": 8.223}, "sites": [["Ba", "8c", 0.25, 0.25, 0.25], ["Y", "4a", 0, 0, 0], ["Cr", "4b", 0.5, 0.5, 0.5], ["O", "24e", 0.2713, 0, 0]], "relaxed_in": "r²SCAN+U (U = 1 eV on Cr)", "starting_structure": "a calculated one from the Alexandria database"}, "ground_state": {"method": "r²SCAN+U", "program": "dft", "energy_above_hull_meV_per_atom": 96, "band_gap_eV": 0.53, "magnetic_order": "ferromagnetic"}, "notes_on_the_results": {"notes": ["Both edges belong to the majority spin."]}, "run_times": {"this_property": ["HSE06 single point with band energies (10 atoms, 4×4×4 k-mesh, bands at 1 k-point, spin-polarised): 19 s on 16 vCPUs (AMD EPYC)."]}}